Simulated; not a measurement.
{"formula": "Ag3VSe3S", "space_group": "R3m", "property": "point defect", "of": {"defect": "Se vacancy"}, "method": {"name": "r²SCAN+rVV10 supercell at one k-point, searched from several starting structures in PBEsol, corrected for its size, and set against HSE06's band edges", "program": "VASP 6.6.1, with our DFT code for the band edges and the permittivity, and pydefect 0.10.1 for the correction", "known_error": "Seven anion vacancies' levels were 0.6 eV from measured ones on average; formation energies were 0.5 eV off for Schottky and Frenkel pairs, nearly all in halides, and a like calculation of neutral oxygen vacancies was 0.8 eV off."}, "notes": ["Charges from +2 to 0 were calculated, in a supercell of 48 atoms whose images lie 10.3 Å apart. There, at one mean-value k-point, away from Γ, VASP relaxed five defect structures with PBEsol, and then, with r²SCAN+rVV10, the best at each charge that the defect held. A relaxation stops, often at its first step in the second functional, once it is predicted to gain under 4 meV more in the first or 8 meV in the second, and that gain is counted. One that runs out of steps may have up to 50 meV left. The size correction (after Kumagai and Oba) uses a static permittivity of 6.5 to 6.9 by axis.", "The remaining notes are on the crystal's structure and ground state.", "r²SCAN+rVV10 puts Cu's and Ag's filled d levels too high, so such a compound's gap is typically 0.6 to 1.1 eV too narrow, and can close."], "caution": "Some of these results are doubtful; see the notes after them.", "structure": {"cell": {"a": 8.378, "c": 10.852}, "sites": [["Ag", "9b", 0.1674, 0.8326, 0], ["V", "3a", 0, 0, 0.1655], ["Se", "9b", 0.1562, 0.8438, 0.2374], ["S", "3a", 0, 0, 0.9614]], "relaxed_in": "r²SCAN+rVV10", "starting_structure": "a calculated one from the Open Quantum Materials Database"}, "values": {"host_band_gap_eV": 1.55, "stable_charges": [0], "further_charges_may_be_stable": true, "transition_levels": [], "formation_energy_with_fermi_level_at_valence_band_top_eV": {"0": 1.51}, "formation_energy_with_fermi_level_in_mid_gap_eV": 1.51, "growth_for_these_energies": {"favours_the_defect": "most", "chemical_potentials_from_elements_at_0_K_eV": {"Se": -0.05}, "in_equilibrium_with": ["the phases into which the crystal would decompose, in its place", "solid AgSe₂ (structure by analogy)", "solid Ag₂Se from the Materials Project"]}}, "ground_state": {"method": "r²SCAN+rVV10", "program": "our DFT code", "energy_above_hull_meV_per_atom": 92, "magnetic_order": "none"}, "notes_on_the_results": {"notes": ["Aligned by the mean electrostatic potential, HSE06's valence-band top lies 0.30 eV below r²SCAN+rVV10's, and its conduction-band bottom 0.49 eV above r²SCAN+rVV10's, whose gap is 0.75 eV with the supercell's settings. Unless it is said below, a deep level stays put while those edges move, so its depth changes by that edge's shift.", "The defect is neutral at every Fermi level, with no level in the gap.", "At a charge of 0, its nearest V (at first 2.40 Å away) moves about 0.2 Å outwards, and its 3 nearest Ag (at first 2.57 Å away) move about 0.85 Å inwards.", "These energies put the crystal 92 meV per atom above its competing phases of other formulas, so it is taken as level with them, which narrows the chemical potentials' range or fixes them.", "No run was made at a negative charge, since the search stops where PBEsol shows no level of the defect's own for more electrons, so such a state isn't ruled out.", "No growth is in equilibrium with so unstable a crystal. Its own atoms' chemical potentials are on average 0.09 eV higher than those that are used, and one element's may be many times that, which would shift the formation energies, but not the levels."]}, "run_times": {"this_property": ["Our DFT code, r²SCAN single point, 2 runs (8 atoms): 10 s (54 k-points) and 15 s (196 k-points) on 4 vCPUs (AMD EPYC).", "Our DFT code, r²SCAN single point with band energies, 3 runs (8 atoms, 108 k-points): from 9 s (bands at 8 k-points) to 44 s (bands at 26 k-points) on 4 vCPUs, summing to 85 s.", "Our DFT code, HSE06 single point with band energies (8 atoms, 80 k-points, bands at 3 k-points): 2.4 min on 16 vCPUs (Intel Xeon).", "Our DFT code, r²SCAN single point with band energies (8 atoms, 108 k-points, bands at 4 k-points): 11 s on 4 vCPUs (Intel Xeon).", "Our DFT code, r²SCAN DFPT Γ-point phonons, permittivity and Born charges with their ground state (8 atoms, 108 k-points, further k-points of its own for the field's response): 53 s on 16 vCPUs (Intel Xeon).", "pydefect, finite-size charge corrections, 3 runs: 3 s each on 4 vCPUs (AMD EPYC), summing to 9 s.", "Its runs, timed or not, include those on the perfect crystal, and any on an element, but not those behind its hull of competing phases."]}}